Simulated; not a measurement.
{"formula": "Sr2MnHfO6", "space_group": "C2/m", "property": "lattice thermal conductivity", "of": {"temperature_K": 600}, "method": {"name": "the phonons' Boltzmann equation with three-phonon, four-phonon and isotope scattering but none by spins, and wave-like tunnelling between branches, on forces from r²SCAN+U", "program": "The DFT code, phono3py 4.13 and FourPhonon 1.3, with our own scripts for the force constants", "known_error": "In our test of r²SCAN near 300 K on 7 crystals with such strongly damped phonons, it was typically a factor of 1.4 from the measured value, and mostly too low. None of those was a metal or a magnet, or held hydrogen."}, "notes": ["The crystal is taken as perfectly ordered, and any mixing of its elements on one kind of site, as in a solid solution, would usually lower the conductivity, and greatly if their masses differ widely.", "The conductivity is a mean over directions, for the perfect lattice as it is at 0 K, whether or not that survives to this temperature.", "The force constants were fitted to the forces in 70 randomly displaced supercells, with Born charges found by perturbation theory with PBEsol+U, on the crystal as relaxed in that, with a U of 3.9 eV on Mn.", "The strongest bonds set the cubic forces' share, which says little of a loosely held atom.", "The carriers' medians are weighted by the heat that each mode carries, and that of the free path needn't be the product of the other two. These medians follow whichever modes still carry the heat, so more scattering can raise them.", "Branches are counted from the lowest at each wavevector.", "The phonons' mesh has 810 wavevectors, and a listed mode's share of the heat is that of all its equivalent wavevectors together. The modes nearest Γ also stand for the longer waves that the mesh misses, so their shares, and those of the lowest frequencies, depend on the mesh. The four-phonon rates are sampled at random, so the lifetime and share of a mode that is scattered mostly that way can be far off.", "Tunnelling between branches is in the conductivity, and is left out of the shares of the heat and of the medians.", "An element's sites are numbered in the order in which the structure lists them.", "The heat capacity and the diffusivity too are the vibrations' alone.", "Wavevectors q are in the reciprocal axes of the conventional cell.", "The values leave out spin–orbit coupling.", "The remaining notes are on the crystal's structure and ground state.", "In our tests on oxides, the gap in r²SCAN with a U missed measured ones by 0.5 eV on average, and was about as often too wide as too narrow.", "r²SCAN+U can choose the wrong magnetic order, or give one to a crystal that really has none."], "caution": "Some of these results are doubtful; see the notes after them.", "structure": {"cell": {"a": 9.652, "b": 5.572, "c": 5.593, "beta": 125.35}, "sites": [["Sr", "4i", 0.2505, 0, 0.7516], ["Mn", "2a", 0, 0, 0], ["Hf", "2d", 0, 0.5, 0.5], ["O", "4i", 0.2402, 0, 0.2764], ["O", "8j", 0.0186, 0.2406, 0.7786]], "relaxed_in": "r²SCAN+U (U = 1.7 eV on Mn)", "starting_structure": "a calculated one from the Alexandria database"}, "values": {"conductivity_W_per_m_K": 2.5, "conductivity_by_axis_W_per_m_K": {"a": 2.4, "b": 2.4, "c": 2.6}, "isotopically_pure_conductivity_W_per_m_K": 2.5, "conductivity_in_100_nm_grains_W_per_m_K": 2.4, "conductivity_by_axis_within_one_100_nm_grain_W_per_m_K": {"a": 2.3, "b": 2.3, "c": 2.5}, "frequency_below_which_heat_is_carried_in_100_nm_grains_cm-1": {"50%": 156, "90%": 407}, "percent_of_heat_by_the_lowest_three_branches_in_100_nm_grains": 37, "lattice_thermal_diffusivity_mm2_per_s": 0.78, "isochoric_heat_capacity_MJ_per_m3_K": 3.16, "heat_carriers": {"median_free_path_nm": 1.3, "median_speed_km_per_s": 2.6, "median_lifetime_ps": 0.6, "percent_of_heat_capacity_that_carries_half_the_heat": 8.2}, "frequency_below_which_heat_is_carried_cm-1": {"50%": 148, "90%": 405}, "percent_of_heat_by_frequency_cm-1": {"0 to 50": 12, "50 to 100": 28, "100 to 150": 10, "150 to 200": 16, "200 to 250": 7, "250 to 300": 5, "300 to 350": 5, "350 to 400": 6, "400 to 450": 4, "450 to 500": 2, "over 500": 4}, "percent_of_heat_by_branch": {"1": 13, "2": 19, "3": 10, "4": 3, "5": 2, "6": 1, "7 to 30": 52}, "modes_that_carry_the_most_heat": [{"branch": 3, "at": "q = (0, 0, 1/9)", "equivalent_wavevectors": 2, "frequency_cm-1": 54, "speed_km_per_s": 6.4, "lifetime_ps": 6.0, "percent_of_heat": 2.3}, {"branch": 3, "at": "q = (1/5, 0, −1/9)", "equivalent_wavevectors": 2, "frequency_cm-1": 52, "speed_km_per_s": 6.6, "lifetime_ps": 5.1, "percent_of_heat": 1.9}, {"branch": 2, "at": "q = (1/5, 0, 0)", "equivalent_wavevectors": 2, "frequency_cm-1": 32, "speed_km_per_s": 3.6, "lifetime_ps": 14, "percent_of_heat": 1.7}, {"branch": 2, "at": "q = (0, 1/9, 1/9)", "equivalent_wavevectors": 4, "frequency_cm-1": 40, "speed_km_per_s": 3.6, "lifetime_ps": 6.0, "percent_of_heat": 1.2}, {"branch": 2, "at": "q = (0, 0, 1/9)", "equivalent_wavevectors": 2, "frequency_cm-1": 32, "speed_km_per_s": 3.7, "lifetime_ps": 8.9, "percent_of_heat": 1.1}, {"branch": 3, "at": "q = (0, 1/9, 0)", "equivalent_wavevectors": 2, "frequency_cm-1": 46, "speed_km_per_s": 6.6, "lifetime_ps": 3.3, "percent_of_heat": 1.1}, {"branch": 2, "at": "q = (1/5, 0, −1/9)", "equivalent_wavevectors": 2, "frequency_cm-1": 30, "speed_km_per_s": 3.8, "lifetime_ps": 8.1, "percent_of_heat": 1.0}, {"branch": 2, "at": "q = (1/5, 1/9, −1/9)", "equivalent_wavevectors": 4, "frequency_cm-1": 39, "speed_km_per_s": 3.7, "lifetime_ps": 4.8, "percent_of_heat": 0.9}], "heat_capacity_weighted_anharmonic_linewidth_percent_of_frequency": 5.6, "cubic_forces_at_classical_thermal_displacements_percent_of_harmonic": 19, "four_phonon_percent_of_heat_carrying_phonons_scattering": 25, "tunnelling_percent_of_conductivity": 27}, "ground_state": {"method": "r²SCAN+U", "program": "dft", "energy_above_hull_meV_per_atom": 0, "magnetic_order": "antiferromagnetic"}, "notes_on_the_results": {"notes": ["The forces are those of the antiferromagnetic state that was calculated, at 0 K. Its spins then have less symmetry than the crystal, so the fit averages the force constants over their domains, and misses the harmonic forces by 0.8%. Heat that the spins carry is left out, and so is their scattering of phonons. That scattering would lower the lattice's part, above all where the spins are disordered. In our test at 300 K, MnF₂, MnO and MnTe, and NiO and Fe₂O₃ with a U, came out at 0.7 to 1.4 times their measured conductivities, but Cr₂O₃ at 3.4 times.", "The conductivity would be 33% higher without four-phonon scattering, and 1% lower in the relaxation-time approximation.", "Our own correction for the longest sound waves, which phono3py's mesh samples poorly, gives 5% of the conductivity.", "The grains' walls are taken to scatter every phonon. The conductivity in grains includes 0.68 W/(m K) of tunnelling, which was calculated again with the walls' scattering added to the modes' widths. The values by axis within one grain include tunnelling.", "Tunnelling isn't calculated again for the mean values without four-phonon scattering and with one isotope of each element, but is held at 0.68 W/(m K).", "By the fitted force constants, the lowest optical mode at Γ is 43 cm⁻¹, with 100% of its kinetic energy on O (66% on O2 and 34% on O1); and the lowest mode of the waves that double the cell, at the zone-boundary point q = (1, 0, 0), is 41 cm⁻¹, with 72% of its kinetic energy on O (72% on O2) and 28% on Sr. A mode can be low because its atoms are heavy, so these shares needn't show which atom is held most loosely.", "At 600 K its phonons are strongly damped. Heat then also shifts their frequencies, which is left out, and can change the value by a third or more.", "A separate calculation of its harmonic spectrum, by frozen waves, found no imaginary mode at its own wavevectors.", "The remaining notes are on the crystal's structure and ground state.", "In rougher runs, whose k-points may differ, another magnetic order lies only 0.4 meV per Mn above the one that is given, and has a gap in r²SCAN+U that is about 0.4 eV wider."]}, "run_times": {"this_property": ["Drawing of randomly displaced supercells: 2 s on 4 vCPUs (AMD EPYC).", "r²SCAN+U single point, 74 runs (spin-polarised): from 15 s (80 atoms, 4 k-points) to 78 s (100 atoms, 4 k-points) on 16 vCPUs, summing to 38 min.", "PBEsol+U single point (20 atoms, 36 k-points, spin-polarised): 27 s on 4 vCPUs (AMD EPYC).", "PBEsol+U relaxation, 3 runs (20 atoms, spin-polarised): from 12 s (36 k-points, 7 steps) to 19 s (150 k-points, 2 steps) on 16 vCPUs (AMD EPYC), summing to 44 s.", "PBEsol+U single point with band energies, 2 runs (20 atoms, 150 k-points, spin-polarised): 25 s (bands at 80 k-points) and 34 s (bands at 142 k-points) on 16 vCPUs (AMD EPYC).", "PBEsol+U DFPT permittivity and Born charges with their ground state (20 atoms, 64 k-points, 216-point k-mesh for the density and further k-points of its own for the field's response, spin-polarised): 3.5 min on 16 vCPUs (AMD EPYC).", "phono3py and FourPhonon, phonon Boltzmann transport with three-phonon scattering and randomly sampled four-phonon processes, after a fit of force constants to given forces (10 atoms, 810 three-phonon q-points): 4.1 min on 16 vCPUs (AMD EPYC).", "Together these used 13 vCPU-hours."]}}